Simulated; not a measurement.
{"formula": "RbLiHgF6", "space_group": "P312", "property": "Bader charges", "method": {"name": "r²SCAN, with Bader's analysis of the density", "program": "our DFT code", "known_error": "In our tests on over 100 crystals, our DFT code's and VASP's mean charges of an element differed by 0.01 e in the median, and by about 0.3 e at most, in perchlorates, where our DFT code's match a calculation with all the electrons."}, "notes": ["A Bader charge is not an oxidation state: in a salt it's usually smaller, and in an alloy it also counts how the atoms share the space.", "Our own script averages the atoms' charges, and gives any maximum of the density on a bond between two like atoms of a non-metal or metalloid to those atoms.", "The values leave out spin–orbit coupling.", "The remaining notes are on the crystal's structure and ground state.", "The gap of a halide in r²SCAN is typically 25 to 35% too narrow, by our tests.", "r²SCAN can choose the wrong magnetic order, or give one to a crystal that really has none."], "caution": "The crystal's structure or ground state is in some doubt; see the notes after the results.", "values": {"mean_charges_e": {"Rb": 0.94, "Li": 0.92, "Hg": 1.8, "F": -0.61}, "mean_basin_volumes_Å3": {"Rb": 26.9, "Li": 3.0, "Hg": 14.3, "F": 16.5}}, "structure": {"cell": {"a": 5.401, "c": 6.19}, "sites": [["Rb", "1a", 0, 0, 0], ["Li", "1d", "1/3", "2/3", 0.5], ["Hg", "1f", "2/3", "1/3", 0.5], ["F", "6l", 0.0065, 0.3735, 0.6847]], "relaxed_in": "r²SCAN", "starting_structure": "a calculated one from the Alexandria database"}, "ground_state": {"method": "r²SCAN", "program": "our DFT code", "energy_above_hull_meV_per_atom": 35, "magnetic_order": "ferromagnetic", "kind_of_order_is_decided_in_this_method": false}, "notes_on_the_results": {"notes": ["The basins leave out 8% of the cell, where the density is under 0.001 electrons per bohr³.", "The remaining notes are on the crystal's structure and ground state.", "The magnetic order is undecided, since the lowest states are too close to rank with confidence."]}, "run_times": {"this_property": ["Our DFT code, r²SCAN single point with Bader charges (9 atoms, 294 k-points, spin-polarised): 49 s on 4 vCPUs (Intel Xeon)."]}}